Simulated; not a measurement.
{"formula": "AlPoI", "space_group": "P2_1/c", "property": "electric field gradients and quadrupole couplings", "method": {"name": "r²SCAN+rVV10", "program": "dft", "known_error": "In our tests on 74 crystals, 83 quadrupole couplings of various elements lay typically 10% from the measured ones, and within 25% four times in five, though small ones can be far off."}, "notes": ["The gradients are for atoms at rest. Vzz is the tensor's principal value of largest size. A coupling is the size of eQVzz/h, for the isotope's tabulated quadrupole moment Q (Stone, IAEA, INDC(NDS)-0833, 2021).", "Spin–orbit coupling is left out, which can move the gradients at and beside Po and I. In our tests it moved some heavy elements' by next to nothing, and Bi's in Bi₂Se₃ by over half.", "We haven't compared a gradient at Po with measurement, so the known error doesn't cover it.", "The remaining notes are on the crystal's structure and ground state.", "Rough estimates, from structures that learned potentials relaxed, put some other structures of this formula higher, and DFT didn't calculate them.", "Nearly all the compounds of Po from which the hull is built are copies of like elements' compounds, so a missing competing phase is likelier than usual.", "Without spin–orbit coupling, the gap in r²SCAN+rVV10 of a compound of Pb, Bi or Po can be far wider than the real one, as it is in PbTe and Bi₂Te₃.", "With spin–orbit coupling a gap in r²SCAN+rVV10 is usually too narrow, so it needn't be nearer the real one than the gap without."], "caution": "Some of these results are doubtful; see the notes after them.", "values": {"sites": {"Al": {"Vzz_1e21_V_per_m2": -0.61, "asymmetry": 0.82, "isotope": "27Al", "quadrupole_coupling_size_MHz": 2.16, "highest_NQR_line_MHz": 0.587}, "Po": {"Vzz_1e21_V_per_m2": -24.9, "asymmetry": 0.73}, "I": {"Vzz_1e21_V_per_m2": 45.5, "asymmetry": 0.07, "Vzz_axis": "towards a neighbouring Al", "isotope": "127I", "quadrupole_coupling_size_MHz": 758, "highest_NQR_line_MHz": 227}}}, "structure": {"cell": {"a": 8.216, "b": 7.475, "c": 8.167, "beta": 116.8}, "sites": [["Al", "4e", 0.0534, 0.193, 0.411], ["Po", "4e", 0.1704, 0.6542, 0.9201], ["I", "4e", 0.3454, 0.1386, 0.1033]], "relaxed_in": "r²SCAN+rVV10", "starting_structure": "a guess, made by putting other elements into another crystal's structure, with its cell estimated from like compounds, by learned potentials and a fit to DFT's volumes"}, "ground_state": {"method": "r²SCAN+rVV10", "program": "dft", "energy_above_hull_meV_per_atom": 0, "magnetic_order": "none"}, "notes_on_the_results": {"notes": ["Among the atoms of I, Vzz lies along 2 different directions.", "By Löwdin's projections, I's p orbital along the axis of Vzz holds 1.53 electrons, and the two across it 1.88 each on average. These counts move charge from anions to cations, so they compare only between sites with like neighbours, and to about 0.03 electron. In our tests such counts followed large changes of a gradient, but not always those of about 10%.", "Where the asymmetry is near 1, Vzz's sign and axis say little."]}, "run_times": {"this_property": ["r²SCAN+rVV10 single point with electric field gradients (12 atoms, 90 k-points): 13 s on 16 vCPUs (Intel Xeon).", "r²SCAN+rVV10 single point (12 atoms, 90 k-points): 16 s on 16 vCPUs (Intel Xeon).", "Together these used 7.7 vCPU-minutes."]}}